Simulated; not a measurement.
{"formula": "KFeZrSe3", "space_group": "P2_1/m", "property": "orbital make-up of the electronic states", "method": {"name": "r²SCAN+rVV10, with Löwdin's projections of the states", "program": "our DFT code", "known_error": "In our tests on 61 crystals, our DFT code and VASP agreed within 0.05 eV on a centre and 1 point on a share nine times in ten, but another choice of orbitals often changes a share by 10 to 60% of itself, and typically moves a centre by 0.1 eV, or by 0.3 for an early metal's d and 0.7 for a metal's p."}, "notes": ["Our DFT code projects the states on free atoms' orbitals, made orthogonal by Löwdin's method, and our own script averages over energy, so counts and shares are approximate.", "A shell's centre is the mean energy of the middle 80% of its filled states, over all its element's atoms, and its marks are the means around their 10% and 90% points. Its count includes its share of the bonds, so a formally empty shell has one too.", "Energies are from the valence-band top, and states are counted down to −12 eV, or −17 for K 3p, Zr 4d and Se 4p. A shell may have gaps between its marks, so its centre is a mean and needn't be a level. Weight in a distant band can pull a mark far out, and the centre too.", "The shares of the highest filled and the lowest empty state are means over any states that are degenerate with them. Those within 0.3 eV can differ, since a flatter band nearby can outweigh that state.", "The rest of the states lies in shells that aren't named, such as most elements' outer s, or in no orbital, as between the atoms. Most metals' empty p shells aren't projected on, so their neighbours' counts and shares take in part of that weight.", "These states are calculated without spin–orbit coupling, which would split Se 4p.", "The remaining notes are on the crystal's structure and ground state.", "r²SCAN's large moments can open a gap in a chalcogenide or pnictide of Fe, Co or Ni that is really a metal, as FeSe is, though a real gap may also be over twice as wide.", "r²SCAN+rVV10 can choose the wrong magnetic order, or give one to a crystal that really has none."], "structure": {"cell": {"a": 8.693, "b": 3.871, "c": 9.543, "beta": 112.06}, "sites": [["K", "2e", 0.2293, 0.25, 0.2502], ["Fe", "2e", 0.0947, 0.25, 0.6136], ["Zr", "2e", 0.6946, 0.25, 0.1609], ["Se", "2e", 0.1046, 0.25, 0.8706], ["Se", "2e", 0.5321, 0.25, 0.8488], ["Se", "2e", 0.7868, 0.25, 0.4691]], "relaxed_in": "r²SCAN+rVV10", "starting_structure": "a calculated one from the Alexandria database"}, "values": {"filled_shells": {"K 3p": {"electrons_per_atom": 6.0, "centre_eV": -14.48, "lower_mark_eV": -14.7, "upper_mark_eV": -14.1}, "Fe 3d": {"electrons_per_atom": 6.6, "centre_eV": -2.59, "lower_mark_eV": -4.6, "upper_mark_eV": -0.4}, "Zr 4d": {"electrons_per_atom": 2.8, "centre_eV": null, "lower_mark_eV": null, "upper_mark_eV": -0.5}, "Se 4p": {"electrons_per_atom": 4.8, "centre_eV": -3.32, "lower_mark_eV": -5.0, "upper_mark_eV": -1.5}}, "shares_within_0.3_eV_of_the_valence_band_top_percent": {"Fe 3d": 65, "Se 4p": 15, "Zr 4d": 15, "the rest": 4}, "shares_within_0.3_eV_of_the_conduction_band_bottom_percent": {"Zr 4d": 58, "Fe 3d": 18, "Se 4p": 15, "the rest": 9}, "shares_of_the_highest_filled_state_percent": {"Fe 3d": 78, "Se 4p": 12, "Zr 4d": 6, "the rest": 4}, "shares_of_the_lowest_empty_state_percent": {"Zr 4d": 62, "Fe 3d": 14, "Se 4p": 12, "the rest": 12}}, "ground_state": {"method": "r²SCAN+rVV10", "program": "our DFT code", "energy_above_hull_meV_per_atom": 0, "magnetic_order": "antiferromagnetic"}, "notes_on_the_results": {"notes": ["Part of Zr 4d lies far down, among the s bands, which pull its lower mark down to −8.8 eV, and can pull its centre too, which comes out at −3.17 eV, so neither is given as a value.", "The highest energy at which K 3p holds most of the states is −14.29 eV, with no empty range between that and the next filled states."]}, "run_times": {"this_property": ["Our DFT code, r²SCAN+rVV10 single point with density of states (24 atoms, 96 k-points, 392-point k-mesh for the density of states, spin-polarised): 4.0 min on 16 vCPUs (Intel Xeon)."]}}